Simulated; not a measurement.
{"formula": "C18H42N4O4", "space_group": "P-1", "property": "band gap", "method": {"name": "HSE06, without phonons or spin–orbit coupling, but for the values that name the coupling", "program": "dft", "known_error": "In our tests on crystals of molecules or rare-gas atoms, HSE06's gap was 2 to 4.6 eV narrower than our G₀W₀'s and 3.8 narrower than one measured band gap, though 0.3 above one edge of absorption."}, "notes": ["HSE06's band edges were sought on its k-mesh, at points where the ground state's bands lie at or near their edges, and where its own levels pointed to a narrower gap. So a place that symmetry doesn't fix is usually taken from those bands, and is only rough.", "Coordinates of k are in the reciprocal axes of the conventional cell."], "structure": {"cell": {"a": 5.106, "b": 7.295, "c": 14.645, "alpha": 105, "beta": 93.25, "gamma": 104.41}, "sites": [["C", "2i", -0.0034, 0.1119, 0.2813], ["C", "2i", 0.0687, 0.2502, 0.2189], ["C", "2i", 0.1656, 0.669, 0.8036], ["C", "2i", 0.1525, 0.8822, 0.3623], ["C", "2i", 0.2266, 0.024, 0.3018], ["C", "2i", 0.3084, 0.6563, 0.4462], ["C", "2i", 0.3829, 0.7963, 0.3848], ["C", "2i", 0.4627, 0.4305, 0.5309], ["C", "2i", 0.4738, 0.7709, 0.065], ["H", "2i", 0.0278, 0.2378, 0.6747], ["H", "2i", 0.058, 0.8088, 0.6512], ["H", "2i", 0.0913, 0.9583, 0.4292], ["H", "2i", 0.1256, 0.1712, 0.152], ["H", "2i", 0.1264, 0.5365, 0.4106], ["H", "2i", 0.1367, 0.6425, 0.9322], ["H", "2i", 0.1862, 1.0077, 0.7535], ["H", "2i", 0.112, 0.1825, 0.943], ["H", "2i", 0.2112, 0.5748, 0.7387], ["H", "2i", 0.2472, 0.3734, 0.2541], ["H", "2i", 0.2496, 0.7349, 0.5131], ["H", "2i", 0.2816, 0.9464, 0.2341], ["H", "2i", 0.2782, 0.0416, 0.9937], ["H", "2i", 0.2806, 0.3107, 0.4955], ["H", "2i", 0.2735, 0.5734, 0.1286], ["H", "2i", 0.3504, 0.7901, 0.8343], ["H", "2i", 0.4092, 0.143, 0.3377], ["H", "2i", 0.3785, 0.4147, 0.8745], ["H", "2i", 0.4043, 0.51, 0.5977], ["H", "2i", 0.4432, 0.7195, 0.3179], ["H", "2i", 0.4365, 0.0833, 0.5789], ["O", "2i", 0.1036, 0.55, 0.8679], ["O", "2i", 0.262, 0.8181, 0.0415], ["N", "2i", 0.2866, 0.151, 0.9617], ["N", "2i", 0.462, 0.6422, 0.1165]], "relaxed_in": "r²SCAN+rVV10", "starting_structure": "a measured one from the Crystallography Open Database"}, "values": {"band_gap_eV": 7.14, "gap_type": "indirect, but nearly direct", "valence_top_at": "near k = (0.35, 0.36, −0.4)", "conduction_bottom_at": "zone-boundary point k = (0, 0, 0.5)", "least_direct_gap_eV": 7.16, "least_direct_gap_at": "near k = (−0.02, 0.18, 0.27)", "band_gap_with_spin_orbit_eV": 7.14}, "ground_state": {"method": "r²SCAN+rVV10", "program": "dft", "energy_above_hull_meV_per_atom": 53, "band_gap_eV": 6.03, "magnetic_order": "none"}, "notes_on_the_results": {"notes": ["Spin–orbit coupling doesn't change the gap in r²SCAN on this structure, and so is taken not to change HSE06's.", "The remaining notes are on the crystal's structure and ground state.", "Its volume ends 8% smaller than in the measured structure from which it began. The calculation leaves out thermal and zero-point expansion."]}, "run_times": {"this_property": ["HSE06 single point with band energies (68 atoms, 16 k-points, bands at 8 k-points): 23 s on 32 vCPUs (Intel Xeon).", "r²SCAN single point, 2 runs (68 atoms): 6 s (24 k-points) and 10 s (96 k-points) on 16 vCPUs (AMD EPYC).", "r²SCAN single point with band energies, 3 runs (68 atoms, 24 k-points): from 14 s (bands at 15 k-points) to 29 s (bands at 45 k-points) on 16 vCPUs, summing to 64 s.", "r²SCAN+SOC single point with band energies (68 atoms, 24 k-points, with a search for the band edges over many further k-points): 19 s on 16 vCPUs (AMD EPYC).", "Together these used 39 vCPU-minutes.", "Of these, the runs added for a study of the band edges with spin–orbit coupling (methods run: r²SCAN, r²SCAN+SOC) used 26 vCPU-minutes.", "A calculation may also rest on runs that weren't added for it."]}}